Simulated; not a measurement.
{"formula": "K3As2Br6Cl3", "space_group": "P-3m1", "property": "spin–orbit splittings at the band edges", "method": {"name": "r²SCAN with spin–orbit coupling", "program": "dft", "known_error": "In our tests on 11 semiconductors with no atom heavier than tellurium, r²SCAN's split-off energies were typically 5% under the measured ones (in Carrier and Wei, arXiv:cond-mat/0403409), while its gaps are usually too narrow, and its spin splittings have had only one test against measurement (Sakano et al., arXiv:1205.3005)."}, "notes": ["The bands, and so the gap, were made self-consistent with spin–orbit coupling, with no atom moved.", "The crystal has an inversion, which with time reversal keeps every level twofold, so no band's spins are split.", "Coordinates of k are in the reciprocal axes of the conventional cell.", "The remaining notes are on the crystal's structure and ground state.", "The gap of a halide in r²SCAN+rVV10 is typically 25 to 35% too narrow, by our tests."], "caution": "The crystal's structure or ground state is in some doubt; see the notes after the results.", "values": {"r²SCAN_gap_without_the_coupling_eV": 2.14, "r²SCAN_gap_with_the_coupling_eV": 2.11, "valence_top_at": "near k = (0.1, 0.1, 0)", "conduction_bottom_at": "Γ", "valence_spin_splitting_meV": 0, "valence_spin_splitting_coefficient_α_eV_Å": 0, "conduction_spin_splitting_meV": 0, "conduction_spin_splitting_coefficient_α_eV_Å": 0}, "structure": {"cell": {"a": 7.309, "c": 9.047}, "sites": [["K", "1a", 0, 0, 0], ["K", "2d", "1/3", "2/3", 0.2911], ["As", "2d", "1/3", "2/3", 0.8165], ["Br", "6i", 0.1678, 0.8322, 0.6702], ["Cl", "3e", 0.5, 0, 0]], "relaxed_in": "r²SCAN+rVV10", "starting_structure": "a calculated one, made by putting other elements into a structure from the Materials Project or the Crystallography Open Database and relaxing it with the learned potential PET-OMat"}, "ground_state": {"method": "r²SCAN+rVV10", "program": "dft", "energy_above_hull_meV_per_atom": 6, "magnetic_order": "none"}, "notes_on_the_results": {"notes": ["Without the coupling, neither edge is a threefold level that lies clear of the other bands, so no split-off energy is given.", "The remaining notes are on the crystal's structure and ground state.", "The crystal's strongest bonds, judged by their lengths, formed layers before its relaxation, and now form a three-dimensional network."]}, "run_times": {"this_property": ["r²SCAN single point, 2 runs (14 atoms): 14 s (36 k-points) and 28 s (100 k-points) on 4 vCPUs (Intel Xeon).", "r²SCAN single point with band energies, 3 runs (14 atoms, 36 k-points): from 11 s (bands at 15 k-points) to 30 s (bands at 24 k-points) on 4 vCPUs (Intel Xeon), summing to 68 s.", "r²SCAN+SOC single point with band energies (14 atoms, 36 k-points, with a search for the band edges over many further k-points): 23 s on 16 vCPUs (Intel Xeon).", "Together these used 13 vCPU-minutes."]}}